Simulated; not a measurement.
{"material": "amorphous Zr₅₁Ta₃₄Al₁₅ oxide", "family": "optical oxide films and glasses", "design": {"base": "Zr", "second": "Ta", "second_percent": 34, "third": "Al", "third_percent": 15, "fourth": null, "fourth_percent": 0}, "nominal_atomic_percent": {"Al": 4.85, "O": 67.69, "Ta": 10.99, "Zr": 16.48}, "method": "The learned potential PET-MAD-S 1.6 cooled 6 melts of about 100 atoms (starting temperature 4100 to 4400 K) at 90 to 97 K/ps, with its pressure corrected to DFT's, to 45% of their starting temperature, and then to 300 K in a few ps. r²SCAN+rVV10 then relaxed each glass's atoms and volume at 0 K. Springs kept the hot anions from pairing. So fast a quench leaves more disorder than a real glass has, and the composition may really crystallise or unmix. VASP then calculated the cells in r²SCAN+rVV10 at one k-point, without spin. A cell counts as relaxed if no force is over 0.15 eV/Å. A learned potential proposes how the ions follow a strain or a field, and directions in which it slides are pinned. That can leave one cell's modulus a fifth too high. The moduli are Voigt's averages, an upper bound. Neighbours are counted within 1.32 times the cation's usual distance to its three nearest anions, and their means are over the cations. The mean bond length averages each kind of bond's median. The formation energy is from the elements' crystals and molecules, whose runs had their own cutoff and k-meshes, with no correction. The electrons' responses are plain r²SCAN's. The spectrum is of independent electrons on a finer mesh, with the empty bands raised by HSE06's shift. Tauc's line is fitted where α is 30,000 to 200,000 per cm, and no gap is given where it ends well below the cells' lowest transitions. The index is at 633 nm, from ε∞ in a finite field, with that spectrum's dispersion.", "check_against_measurements": {"summary": "Against measurements on dense films and bulk glasses of oxides and oxynitrides, this method's mean error, and its root-mean-square error in a change, were: density 1% low and 5% (45 cases); Young's modulus 18% low and 21% (29 cases); index 1% high and 3% (34 cases); dielectric constant κ 3% low and 37% (76 cases); Tauc gap 13% low and 23% (31 cases, and 1 with no value). Over amorphous materials of all sorts, they were 1% high and 2% for 50 bond lengths, and 1% high and 13% for 53 coordination numbers. No formation energy or thermal conductivity was compared.", "properties": {"density": {"bar": "met", "least_change_taken_as_resolved": "12%"}, "Young's modulus": {"bar": "missed, with an error in a change of 21% (23% among films), against a bar of 11% and 64% for predicting no change", "least_change_taken_as_resolved": "26%"}, "refractive index": {"bar": "missed, with an error in a change of 4.1% among films, against a bar of 3.5% and 19% for predicting no change", "least_change_taken_as_resolved": "7%"}, "dielectric constant κ": {"bar": "missed, with an error in a change of 37% (45% among films), against a bar of 15% and 90% for predicting no change", "least_change_taken_as_resolved": "57%"}, "Tauc gap": {"bar": "missed, with an error in a change of 23%, against a bar of 9% and 39% for predicting no change", "least_change_taken_as_resolved": "26%"}, "mean bond length": {"bar": "missed, with an error in a change of 2.7% among films, against a bar of 2% and 22% for predicting no change", "least_change_taken_as_resolved": "4%"}, "mean coordination number": {"bar": "missed, with an error in a change of 13% (15% among films), against a bar of 10% and 69% for predicting no change", "least_change_taken_as_resolved": "17%"}}}, "known_limit": "In the comparison with measurements, five of nine films with much La or Zr had a calculated κ of 1.6 to 1.8 times the measured one, though two of LaLuO₃ had a third too little. So a rise in κ that comes from adding either may not be real.", "density_g_per_cm3": {"mean": 6.094, "standard_error": 0.072, "cells": 6}, "youngs_modulus_gpa": {"mean": 115.316, "standard_error": 3.595, "cells": 6}, "refractive_index": {"mean": 2.082, "standard_error": 0.017, "cells": 4}, "static_dielectric_constant": {"mean": 19.358, "standard_error": 1.408, "cells": 4}, "tauc_gap_ev": {"mean": 4.867, "standard_error": 0.031, "cells": 4}, "mean_coordination": {"mean": 5.964, "standard_error": 0.094, "cells": 6}, "mean_bond_length_angstrom": {"mean": 2.041, "standard_error": 0.004, "cells": 6}, "formation_energy_ev_per_atom": {"mean": -3.357, "standard_error": 0.006, "cells": 6}, "reuss_lower_bound_on_youngs_modulus_gpa": 100.034, "neighbours": {"Al": {"O": {"number": 4.567, "median_distance_angstrom": 1.802}}, "O": {"Al": {"number": 0.336, "median_distance_angstrom": 1.802}, "Ta": {"number": 0.951, "median_distance_angstrom": 1.979}, "Zr": {"number": 1.564, "median_distance_angstrom": 2.13}}, "Ta": {"O": {"number": 5.879, "median_distance_angstrom": 1.979}}, "Zr": {"O": {"number": 6.444, "median_distance_angstrom": 2.13}}}, "spectrum": {"note": "Near and below the gap it includes the defect states that so fast a quench leaves.", "photon_energy_ev": [3.9, 4.4, 4.9, 5.4, 5.9, 6.4, 6.9, 7.4, 7.9], "epsilon_2": [0.0, 0.0, 0.036, 0.509, 1.775, 3.597, 4.736, 5.119, 5.022]}, "notes_on_the_results": {"remarks": ["HSE06's highest filled and lowest empty levels at Γ, which may be a defect's, lie 4.76, 4.78, 4.68, 4.78 eV apart in the cells. It puts the six levels on each side of the gap 1.09 eV further apart, on average, than r²SCAN does.", "Tauc's line is fitted to the cells' mean r²SCAN spectrum of independent electrons, raised by that much, where α is 30,000 to 200,000 cm⁻¹. α first reaches 10,000 cm⁻¹ at 5.05 eV and 100,000 cm⁻¹ at 5.65 eV.", "The cells' own indices are 2.056, 2.131, 2.071, 2.070, and those cells' mean density is 6.041 g/cm³."]}, "run_times": ["melt and quench on the learned potential PET-MAD-S 1.6 (with VASP's single points, to correct its pressure), 6 runs (99 to 102 atoms): 5,817 to 7,504 s each on 4 vCPUs (AMD EPYC).", "r²SCAN+rVV10 relaxation in VASP, 6 runs (99 to 102 atoms): 271 to 4,268 s each on 16 vCPUs (AMD EPYC, Intel Xeon).", "r²SCAN response to a field in VASP, 4 runs (99 to 102 atoms): 963 to 2,712 s each on 16 vCPUs (AMD EPYC, Intel Xeon).", "r²SCAN+rVV10 force constants in VASP, 4 runs (99 to 102 atoms): 515 to 1,458 s each on 16 vCPUs (AMD EPYC, Intel Xeon).", "r²SCAN+rVV10 elastic constants in VASP, 6 runs (99 to 102 atoms): 804 to 1,342 s each on 16 vCPUs (AMD EPYC, Intel Xeon).", "HSE06 levels in VASP, 4 runs (99 to 102 atoms): 261 to 370 s each on 16 vCPUs (AMD EPYC).", "r²SCAN optical spectrum in VASP, 4 runs (99 to 102 atoms): 584 to 1,253 s each on 16 vCPUs (AMD EPYC, Intel Xeon)."]}